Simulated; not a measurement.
{"formula": "Sc4Ni3Ir", "space_group": "Pmmm", "property": "optical response and colour of a metal", "method": {"name": "r²SCAN", "program": "dft", "known_error": "In our tests on 21 metals, its reflectance near 633 nm missed the measured one by 4 percentage points in the median, but by 19 to 28 in copper, TiN and AuAl₂, and in an earlier test by 38 in VN."}, "notes": ["The spectrum is that of independent particles, without local fields or spin–orbit coupling. The free electrons' damping isn't calculated, but taken as 0.1 eV. The transitions between bands are smeared by 0.1 eV, and their lifetimes, which would smooth peaks and dips, are left out.", "A reflectance is a flat surface's at normal incidence, and the colour is that of its mirror reflection in daylight. They and ε are means over polarisations. The film is free-standing and has that mean ε, and the sunlight is AM1.5G. The sphere is far smaller than the wavelength, and a value for a range is a mean over photon energy. The dip is the lowest clear local minimum from 390 to 750 nm, and its place is only rough.", "The lowest plasmon is taken as the first energy at which ε₁ rises through zero with an ε₂ under 2, or under 5 if that zero is sharp. The strongest peak of energy loss can lie far higher. Over 8 eV ε₁ often grazes zero, so the plasmon can be many eV wide, and another zero could have counted. Its energy hasn't been tested against measurement."], "structure": {"cell": {"a": 3.137, "b": 4.505, "c": 8.996}, "sites": [["Sc", "1a", 0, 0, 0], ["Sc", "1c", 0, 0, 0.5], ["Sc", "2r", 0, 0.5, 0.2464], ["Ni", "1f", 0.5, 0.5, 0], ["Ni", "2s", 0.5, 0, 0.2507], ["Ir", "1h", 0.5, 0.5, 0.5]], "relaxed_in": "r²SCAN", "starting_structure": "a calculated one from the Alexandria database"}, "values": {"unscreened_plasma_energy_of_free_electrons_eV": 5.5, "least_unscreened_plasma_energy_over_polarisations_eV": 5.07, "polarisation_of_plasmon_and_onset": "along b", "lowest_plasmon_eV": 13.19, "interband_onset_eV": null, "reflectance_percent": {"450 nm": 35, "550 nm": 34, "633 nm": 45, "650 nm": 48}, "permittivity_at_633_nm": {"ε1": -2.2, "ε2": 7.8}, "dip_in_reflectance": {"wavelength_nm": 520, "reflectance_percent": 33}, "interband_ε2": {"0.5 eV": 43, "0.75 eV": 39, "1 eV": 18, "1.25 eV": 14, "1.5 eV": 11, "2 eV": 7.3, "3 eV": 10, "5 eV": 11}, "plasmonic_quality_−ε1/ε2_at_633_nm": 0.29, "colour_CIELAB": {"L*": 66, "a*": 8, "b*": 1, "C*": 8}, "sunlight_absorbed_by_an_opaque_piece_percent": 41, "daylight_through_a_10_nm_film_percent": 48, "width_of_hyperbolic_range_eV": 0.0, "absorption_of_a_small_sphere_in_water_um2_per_um3": {"400 to 700 nm": 20, "700 to 1350 nm": 7.7}, "mean_interband_ε2_from_800_to_2500_nm": 23}, "ground_state": {"method": "r²SCAN", "program": "dft", "energy_above_hull_meV_per_atom": 9, "magnetic_order": "none"}, "notes_on_the_results": {"notes": ["The free electrons' plasma energy is 5.50 eV (5.1 along a, 5.8 along b and 5.6 along c). The plasmon is given for light polarised along b, where the crystal conducts best. That polarisation's ε₁ first rises through zero at 2.10 eV, but with an ε₂ of 7.1 that is too damped to count as a plasmon. The lowest zero that is sharp, or has little loss, is the plasmon at 13.19 eV.", "Up to 8 eV, the mean ε₂ of the transitions between bands has a local peak of 16 at 3.8 eV. For light polarised along b, the ε₂ of the transitions between bands is already over 1 at 0.3 eV, the lowest energy that is looked at, so no onset is given. A clear window, in which it stays under 1 just above the plasmon, is looked for only where the plasmon lies under 5 eV.", "At 633 nm, depending on the polarisation, it reflects 50% along a, 44% along b and 41% along c, a contrast of 9 points.", "Between 0.5 and 5 eV, a small sphere of it in water absorbs with its most prominent peak at 1.97 eV, where its cross-section for each volume is 26 μm² per μm³ and ε is −2.0 + 7.2i for the polarisation that absorbs most. By 5 eV that cross-section has risen further, to 47. The sphere's plasmon needs ε₁ near −3.5 and a small ε₂.", "From 4.00 eV to 4.60 eV, ε₁ is negative for one polarisation and positive for another, and that is the widest of several such stretches. But to count as hyperbolic it has to be larger in size than ε₂ in both, and no such range is 0.05 eV wide. Within that stretch it comes nearest at 4.43 eV, where ε is −1.8 + 13i along a, −0.49 + 13i along b and 1.9 + 13i along c."]}, "run_times": {"this_property": ["r²SCAN single point with independent-particle optics (8 atoms, 448 k-points, 224-point k-mesh for the optics, 139 bands, k·p interpolation between the k-points): 85 s on 4 vCPUs (Intel Xeon)."]}}